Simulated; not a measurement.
{"formula": "Cu2AuF6", "space_group": "C2/c", "property": "relaxed structure and formation energy", "method": {"name": "r²SCAN+U (U = 3 eV on Cu)", "program": "dft", "known_error": "On oxides, oxysalts and halides of mono- and divalent Cu in our tests, each left out of the fit of its elements' energies, it missed measured formation enthalpies by 0.02 eV per atom on average. Its competing phases and elements may have used any of our builds. Put on one zero, their energies agreed within 0.13 meV per atom in nine of ten, but about one magnetic run in fifty ended in another state."}, "notes": ["The values with spin–orbit coupling rest on a further run, with no atom moved and the spins started along c. All the others leave it out.", "The hull is built from a list of measured and predicted phases of these elements, in the same method. Most of those were relaxed by a learned potential and then loosely by DFT, which in a few left the potential's cell as it was.", "The energies of the metals with a U, and of O₂, F₂ and Cl₂, each have a shift that is fitted to measured formation enthalpies.", "A label such as F1 counts that element's sites, in the structure's order.", "The formation energy is relative to Cu's fitted energy, fcc Au and F₂'s fitted energy.", "Our list of phases has no other structure of this formula, so none was compared.", "r²SCAN+U can choose the wrong magnetic order, or give one to a crystal that really has none.", "Where Cu is beyond divalent, the gap and the moments can be false: r²SCAN with a U gave both to LaCuO₃, whose films are paramagnetic metals (Wang et al., arXiv:2504.07369, 2025)."], "caution": "Some of these results are doubtful; see the notes after them.", "values": {"formation_energy_eV_per_atom": -1.484, "energy_above_hull_meV_per_atom": 125, "band_gap_eV": 1.3, "gap_is_direct": false, "least_direct_gap_eV": 1.42, "density_g_per_cm3": 5.67, "volume_Å3_per_atom": 14.27, "magnetic_order": "antiferromagnetic", "kind_of_order_is_decided_in_this_method": true, "net_moment_μB_per_formula_unit": 0.0, "formation_energy_with_spin_orbit_eV_per_atom": -1.486, "band_gap_with_spin_orbit_eV": 1.22, "dimensions_of_bonding": 3, "is_polar": false, "nearest_neighbours_Å": {"Cu–F": 1.87, "Au–F": 2.09}, "neighbours": {"Cu": "5 F (4 at 1.87 to 1.94 and 1 at 2.41 Å) [distorted CuF₅ square pyramid]", "Au": "6 F (2 at 2.09, 2 at 2.11 and 2 at 2.80 Å) [AuF₄ square, angles 87 to 98°]", "F1": "3 Cu (1 at 1.93, 1 at 1.94 and 1 at 2.41 Å, the nearest two 102° apart)", "F2": "1 Cu at 1.87 Å and 1 Au at 2.09 Å (Cu–F–Au 130°)", "F3": "1 Cu at 1.87 Å and 2 Au at 2.11 and 2.80 Å"}, "shortest_distances_of_other_pairs_Å": {"Cu–Cu": 3.0, "Au–Au": 3.57, "Cu–Au": 3.58}, "lowest_mixture_of_other_formulas": [{"formula": "CuAuF5", "space_group": "P-1", "share_of_atoms": 0.518, "formation_energy_eV_per_atom": -1.494, "structure_is_from": "the Materials Project"}, {"formula": "CuF2", "space_group": "P2_1/c", "share_of_atoms": 0.444, "formation_energy_eV_per_atom": -1.878, "structure_is_from": "the Materials Project"}, {"formula": "Au", "share_of_atoms": 0.037}], "energy_above_that_mixture_meV_per_atom": 125}, "structure": {"cell": {"a": 8.929, "b": 10.247, "c": 5.832, "beta": 105.73}, "sites": [["Cu", "8f", 0.1347, 0.0861, 0.1183], ["Au", "4e", 0, 0.3995, 0.25], ["F", "8f", 0.0897, 0.0904, 0.5069], ["F", "8f", 0.1566, 0.2655, 0.1725], ["F", "8f", 0.1571, 0.451, 0.7256]], "relaxed_in": "r²SCAN+U (U = 3 eV on Cu)", "before_relaxation": {"source": "a calculated one from the Alexandria database", "space_group": "C2/c", "cell": {"a": 9.381, "b": 10.051, "c": 6.294, "beta": 110.96}, "sites": [["Cu", "8f", 0.1292, 0.0929, 0.1275], ["Au", "4e", 0, 0.4219, 0.25], ["F", "8f", 0.0956, 0.0833, 0.4905], ["F", "8f", 0.1424, 0.2774, 0.1929], ["F", "8f", 0.1547, 0.4287, 0.7407]]}}, "notes_on_the_results": {"notes": ["DFT reaches this structure both by itself and after a learned potential has taken the relaxation's first steps. No distortion of lower symmetry was looked for, except any that an order of spins or orbitals brings, so the crystal may be unstable against one.", "Through its 5 F, Cu shares edges with 2 Cu, and corners with 2 Cu (Cu–F–Cu 103°) and 3 Au. Through its 6 F, Au shares edges with 2 Au, and corners with 6 Cu.", "Occupations of the d shells' natural orbitals, out of 1 for each spin, with U = 3 eV on Cu: Cu, majority 1.00 × 2, 0.99 × 2, 0.98 and minority 1.00 × 2, 0.99, 0.98, 0.26.", "The electrons with a U may settle in several states, and this is the lowest that a search found in this cell.", "The band gap is indirect, from the zone-boundary point k = (1, 0, −0.5) to Γ. The least direct gap lies at the zone-boundary point k = (0, 0, 0.5). Here k is in the reciprocal axes of the conventional cell.", "The crystal has moments on Au, which has no U, and in our tests on such compounds the gap in r²SCAN+U was typically a third of HSE06's."]}, "run_times": {"relaxation_and_ground_state": ["The learned potential PET-MAD, first guess at the structure, which DFT may not use (18 atoms): 15 s on 4 vCPUs (Intel Xeon).", "r²SCAN+U single point, 6 runs (18 atoms, spin-polarised): from 40 s to 54 s (both of those: 24 k-points, light settings) on 4 vCPUs (AMD EPYC), summing to 4.8 min.", "r²SCAN+U single point (18 atoms, 75 k-points, spin-polarised, light settings): 22 s on 16 vCPUs (AMD EPYC).", "r²SCAN+U search for the lowest filling of the orbitals, 3 runs (18 atoms, 12 k-points, spin-polarised, light settings): 24 to 68 s each on 4 vCPUs (AMD EPYC), summing to 1.9 min.", "r²SCAN+U single point, 21 runs: from 8 s (18 atoms, 24 k-points, light settings) to 39 s (36 atoms, 12 k-points, spin-polarised, light settings) on 4 vCPUs (AMD EPYC), summing to 7.7 min.", "r²SCAN+U single point, 8 runs (spin-polarised): from 8 s (36 atoms, 12 k-points, light settings) to 48 s (18 atoms, 160 k-points) on 16 vCPUs (AMD EPYC), summing to 3.0 min.", "r²SCAN+U relaxation, 7 runs (18 atoms, spin-polarised): from 10 s (40 k-points, 2 steps) to 44 s (36 k-points, 12 steps) on 16 vCPUs (AMD EPYC), summing to 2.4 min.", "r²SCAN+U single point with band energies, 2 runs (18 atoms, 196 k-points, spin-polarised): 42 s (bands at 15 k-points) and 50 s (bands at 65 k-points) on 16 vCPUs (AMD EPYC).", "r²SCAN+U single point with band energies (18 atoms, 24 k-points, bands at 12 k-points, spin-polarised): 30 s on 4 vCPUs (AMD EPYC).", "r²SCAN+U+SOC single point with band energies (18 atoms, 24 k-points, bands at 12 k-points): 28 s on 16 vCPUs (AMD EPYC).", "Together these used 3.1 vCPU-hours."]}}